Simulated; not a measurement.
{"series": "Capture at the (+1/0) level of Al on a cation's site, in several hosts", "what_changes": "the host", "about": "These values are gathered from the members' own records, and the series may have further members that aren't given here. A pair of members is compared in the methods that have both. The methods disagree on it if two put it in opposite orders, each by more than any stated margin, and it's otherwise too close to tell if one is within that margin. Signs are counted likewise. A percentage is null where the mean size is within the margin. Agreement between methods doesn't show that they're right.", "quantities": [{"quantity": "the level above the valence band, in eV", "methods_and_checks": ["DFT, in supercells of 120 to 224 sites, with the screened hybrid HSE06, r²SCAN with 1/ε∞ of exact exchange (DD-r²SCAN), the middle-range hybrid HISS and plain r²SCAN. Each has its own band edges and its own curves, along the line between the two charges' minima. A small v is a vacancy. HSE06's levels passed their lab check, missing 55 measured ones, mostly in Si, Ge and GaN, by 0.13 eV on average (10% of the gap), while HISS's and r²SCAN's failed it. HSE06's differences within a host missed by 0.14 eV, nearly their own mean size, its only three in oxides were about 0.4 eV too shallow, and no gate oxide or silicon nitride was checked."], "members": [{"member": "Al_Sn in rutile SnO₂", "note": "Its own record has further notes.", "HSE06": 0.29, "DD-r²SCAN": 0.96, "HISS": 0.97}, {"member": "Al_Ti in tetragonal SrTiO₃", "note": "0 is never the stable charge. Its own record has further notes."}, {"member": "Al_Ti in rutile TiO₂", "note": "Its own record has further notes.", "HSE06": 0.34, "DD-r²SCAN": 0.41, "HISS": 0.87}, {"member": "Al_Ti in anatase TiO₂", "note": "Its own record has further notes. It's outside the gap in r²SCAN. The search for starts, in HSE06 or r²SCAN, met a state well under its own lowest Al_Ti(+1), at this charge or another, in which the host had rearranged further or another defect had formed. That state wasn't taken as a start. The search for starts, in HSE06 or r²SCAN, met a state well under its own lowest Al_Ti(0), at this charge or another, in which the host had rearranged further or another defect had formed. That state wasn't taken as a start.", "DD-r²SCAN": 0.84, "HISS": 1.21, "r²SCAN": -0.02}, {"member": "Al_La in hexagonal La₂O₃", "note": "Its own record has further notes.", "HSE06": 0.7, "DD-r²SCAN": 1.25, "HISS": 1.26, "r²SCAN": 0.09}, {"member": "Al_Zr in monoclinic ZrO₂", "note": "Its own record has further notes. The search for starts, in HSE06 or r²SCAN, met a state well under its own lowest Al_Zr(+1), at this charge or another, in which the host had rearranged further or another defect had formed. That state wasn't taken as a start. The search for starts, in HSE06 or r²SCAN, met a state well under its own lowest Al_Zr(0), at this charge or another, in which the host had rearranged further or another defect had formed. That state wasn't taken as a start.", "DD-r²SCAN": 0.99, "HISS": 1.05, "r²SCAN": 0.01}, {"member": "Al_Hf in Hf₀.₅Zr₀.₅O₂ in hafnia's polar orthorhombic form, with Hf and Zr in alternate (001) planes", "note": "Its own record has further notes. It's outside the gap in r²SCAN. The search for starts, in HSE06 or r²SCAN, met a state well under its own lowest Al_Hf(+1), at this charge or another, in which the host had rearranged further or another defect had formed. That state wasn't taken as a start. The search for starts, in HSE06 or r²SCAN, met a state well under its own lowest Al_Hf(0), at this charge or another, in which the host had rearranged further or another defect had formed. That state wasn't taken as a start.", "HSE06": 0.52, "DD-r²SCAN": 0.9}, {"member": "Al_Zr in Hf₀.₅Zr₀.₅O₂ in hafnia's polar orthorhombic form, with Hf and Zr in alternate (001) planes", "note": "Its own record has further notes. It's outside the gap in r²SCAN. The search for starts, in HSE06 or r²SCAN, met a state well under its own lowest Al_Zr(+1), at this charge or another, in which the host had rearranged further or another defect had formed. That state wasn't taken as a start. The search for starts, in HSE06 or r²SCAN, met a state well under its own lowest Al_Zr(0), at this charge or another, in which the host had rearranged further or another defect had formed. That state wasn't taken as a start.", "HSE06": 0.54, "HISS": 1.06}, {"member": "Al_Y in bixbyite Y₂O₃", "note": "It lies on site 2 of Y's 2 kinds (6 O at a mean 2.28 Å in the crystal). Its own record has further notes.", "HSE06": 0.87, "DD-r²SCAN": 1.63, "HISS": 1.41, "r²SCAN": 0.23}, {"member": "Al_Hf in monoclinic HfO₂", "note": "Its own record has further notes. It's outside the gap in r²SCAN. The search for starts, in HSE06 or r²SCAN, met a state well under its own lowest Al_Hf(+1), at this charge or another, in which the host had rearranged further or another defect had formed. That state wasn't taken as a start. The search for starts, in HSE06 or r²SCAN, met a state well under its own lowest Al_Hf(0), at this charge or another, in which the host had rearranged further or another defect had formed. That state wasn't taken as a start.", "HSE06": 0.5, "DD-r²SCAN": 0.97, "HISS": 0.96}, {"member": "Al_Hf in polar orthorhombic HfO₂", "note": "Its own record has further notes. It's outside the gap in r²SCAN. The search for starts, in HSE06 or r²SCAN, met a state well under its own lowest Al_Hf(+1), at this charge or another, in which the host had rearranged further or another defect had formed. That state wasn't taken as a start. The search for starts, in HSE06 or r²SCAN, met a state well under its own lowest Al_Hf(0), at this charge or another, in which the host had rearranged further or another defect had formed. That state wasn't taken as a start.", "HSE06": 0.49, "DD-r²SCAN": 0.93, "HISS": 1.01}, {"member": "Al_Si in zircon, ZrSiO₄", "note": "Its own record has further notes. The search for starts, in HSE06 or r²SCAN, met a state well under its own lowest Al_Si(+1), at this charge or another, in which the host had rearranged further or another defect had formed. That state wasn't taken as a start. The search for starts, in HSE06 or r²SCAN, met a state well under its own lowest Al_Si(0), at this charge or another, in which the host had rearranged further or another defect had formed. That state wasn't taken as a start.", "HSE06": 0.21, "DD-r²SCAN": 0.92}, {"member": "Al_Si in orthorhombic Si₂N₂O", "note": "Its own record has further notes.", "HSE06": 0.04, "DD-r²SCAN": 0.89, "HISS": 0.46}, {"member": "Al_Si in hafnon, HfSiO₄", "note": "Its own record has further notes. The search for starts, in HSE06 or r²SCAN, met a state well under its own lowest Al_Si(+1), at this charge or another, in which the host had rearranged further or another defect had formed. That state wasn't taken as a start. The search for starts, in HSE06 or r²SCAN, met a state well under its own lowest Al_Si(0), at this charge or another, in which the host had rearranged further or another defect had formed. That state wasn't taken as a start.", "HSE06": 0.21, "DD-r²SCAN": 0.98, "HISS": 0.77}, {"member": "Al_Si in α-quartz SiO₂", "note": "Its own record has further notes. It's outside the gap in r²SCAN.", "HSE06": 0.2, "DD-r²SCAN": 1.86}]}, {"quantity": "the mean of the two charges' relaxation energies, in eV", "methods_and_checks": ["DFT, in supercells of 120 to 224 sites, with the screened hybrid HSE06, r²SCAN with 1/ε∞ of exact exchange (DD-r²SCAN), the middle-range hybrid HISS and plain r²SCAN. Each has its own band edges and its own curves, along the line between the two charges' minima. A small v is a vacancy. These missed their lab check: 20 in HSE06, mostly in GaN, were too large by 0.17 eV on average (53% of their mean), as an offset and not a factor, though changes within a host were good to 28%."], "members": [{"member": "Al_Sn in rutile SnO₂", "note": "Its own record has further notes. HSE06's and DD-r²SCAN's rest on an extended curve.", "HSE06": 1.1, "DD-r²SCAN": 1.31, "HISS": 1.44}, {"member": "Al_Ti in tetragonal SrTiO₃", "note": "0 is never the stable charge. Its own record has further notes. HSE06's, DD-r²SCAN's and HISS's rest on an extended curve."}, {"member": "Al_Ti in rutile TiO₂", "note": "Its own record has further notes. HSE06's, DD-r²SCAN's and HISS's rest on an extended curve.", "HSE06": 1.3, "DD-r²SCAN": 1.28, "HISS": 1.59}, {"member": "Al_Ti in anatase TiO₂", "note": "Its own record has further notes. HSE06's, DD-r²SCAN's and r²SCAN's rest on an extended curve.", "HSE06": 1.21, "DD-r²SCAN": 1.25, "HISS": 1.53, "r²SCAN": 0.77}, {"member": "Al_La in hexagonal La₂O₃", "note": "Its own record has further notes. HSE06's and r²SCAN's rest on an extended curve.", "HSE06": 1.09, "DD-r²SCAN": 1.15, "HISS": 1.22}, {"member": "Al_Zr in monoclinic ZrO₂", "note": "Its own record has further notes. HSE06's, DD-r²SCAN's and r²SCAN's rest on an extended curve.", "HSE06": 1.1, "DD-r²SCAN": 1.21, "HISS": 1.34, "r²SCAN": 0.71}, {"member": "Al_Hf in Hf₀.₅Zr₀.₅O₂ in hafnia's polar orthorhombic form, with Hf and Zr in alternate (001) planes", "note": "Its own record has further notes. HSE06's, DD-r²SCAN's and r²SCAN's rest on an extended curve.", "HSE06": 1.29, "DD-r²SCAN": 1.39}, {"member": "Al_Zr in Hf₀.₅Zr₀.₅O₂ in hafnia's polar orthorhombic form, with Hf and Zr in alternate (001) planes", "note": "Its own record has further notes. HSE06's, DD-r²SCAN's and r²SCAN's rest on an extended curve.", "HSE06": 1.18, "DD-r²SCAN": 1.29, "HISS": 1.43}, {"member": "Al_Y in bixbyite Y₂O₃", "note": "It lies on site 2 of Y's 2 kinds (6 O at a mean 2.28 Å in the crystal). Its own record has further notes. r²SCAN's rests on an extended curve.", "DD-r²SCAN": 1.32, "r²SCAN": 0.84}, {"member": "Al_Hf in monoclinic HfO₂", "note": "Its own record has further notes. HSE06's, DD-r²SCAN's and r²SCAN's rest on an extended curve.", "HSE06": 1.07, "DD-r²SCAN": 1.23, "HISS": 1.33, "r²SCAN": 0.6}, {"member": "Al_Hf in polar orthorhombic HfO₂", "note": "Its own record has further notes. HSE06's, DD-r²SCAN's and r²SCAN's rest on an extended curve.", "HSE06": 1.19, "DD-r²SCAN": 1.31, "HISS": 1.43}, {"member": "Al_Si in zircon, ZrSiO₄", "note": "Its own record has further notes. HSE06's, DD-r²SCAN's and HISS's rest on an extended curve.", "HSE06": 0.98, "DD-r²SCAN": 1.26, "HISS": 1.41}, {"member": "Al_Si in orthorhombic Si₂N₂O", "note": "Its own record has further notes. HSE06's, DD-r²SCAN's and HISS's rest on an extended curve.", "HSE06": 0.84, "DD-r²SCAN": 1.11, "HISS": 1.14}, {"member": "Al_Si in hafnon, HfSiO₄", "note": "Its own record has further notes. HSE06's, DD-r²SCAN's and HISS's rest on an extended curve.", "HSE06": 0.96, "DD-r²SCAN": 1.28, "HISS": 1.39}, {"member": "Al_Si in α-quartz SiO₂", "note": "Its own record has further notes. HSE06's and HISS's rest on an extended curve.", "DD-r²SCAN": 1.63, "HISS": 1.51}]}, {"quantity": "the classical barrier to capturing an electron, in eV, where the level is in the gap and the curves give one under 2.5", "methods_and_checks": ["DFT, in supercells of 120 to 224 sites, with the screened hybrid HSE06, r²SCAN with 1/ε∞ of exact exchange (DD-r²SCAN), the middle-range hybrid HISS and plain r²SCAN. Each has its own band edges and its own curves, along the line between the two charges' minima. A small v is a vacancy. These missed their lab check: half of 16 in HSE06 were 0.12 to 2.3 eV where the measured activation energy is under 0.09, so a high one doesn't show that the real capture is slow."], "members": [{"member": "Al_Sn in rutile SnO₂", "note": "Its own record has further notes. HSE06's is 0.8 to 1.2, by where the extension begins. DD-r²SCAN's and HISS's rest on an extended curve. In HSE06 the carrier moves to other atoms on the way to the conduction band, and the curves follow it."}, {"member": "Al_Ti in tetragonal SrTiO₃", "note": "0 is never the stable charge. Its own record has further notes. HSE06's, DD-r²SCAN's and HISS's rest on an extended curve."}, {"member": "Al_Ti in rutile TiO₂", "note": "Its own record has further notes. HSE06's, DD-r²SCAN's and HISS's rest on an extended curve."}, {"member": "Al_Ti in anatase TiO₂", "note": "Its own record has further notes. HSE06's, DD-r²SCAN's and HISS's rest on an extended curve."}, {"member": "Al_La in hexagonal La₂O₃", "note": "Its own record has further notes. HSE06's is over 2.5."}, {"member": "Al_Zr in monoclinic ZrO₂", "note": "Its own record has further notes. HSE06's is over 2.5."}, {"member": "Al_Hf in Hf₀.₅Zr₀.₅O₂ in hafnia's polar orthorhombic form, with Hf and Zr in alternate (001) planes", "note": "Its own record has further notes. HSE06's is over 2.5. In HSE06 the carrier moves to other atoms on the way to the conduction band, and the curves follow it."}, {"member": "Al_Zr in Hf₀.₅Zr₀.₅O₂ in hafnia's polar orthorhombic form, with Hf and Zr in alternate (001) planes", "note": "Its own record has further notes. HSE06's is over 2.5."}, {"member": "Al_Y in bixbyite Y₂O₃", "note": "It lies on site 2 of Y's 2 kinds (6 O at a mean 2.28 Å in the crystal). Its own record has further notes."}, {"member": "Al_Hf in monoclinic HfO₂", "note": "Its own record has further notes. HSE06's is over 2.5."}, {"member": "Al_Hf in polar orthorhombic HfO₂", "note": "Its own record has further notes. HSE06's is over 2.5."}, {"member": "Al_Si in zircon, ZrSiO₄", "note": "Its own record has further notes. HSE06's is over 2.5. In HSE06 the carrier moves to other atoms on the way to the conduction band, and the curves follow it."}, {"member": "Al_Si in orthorhombic Si₂N₂O", "note": "Its own record has further notes. HSE06's is over 2.5."}, {"member": "Al_Si in hafnon, HfSiO₄", "note": "Its own record has further notes. HSE06's is over 2.5. In HSE06 the carrier moves to other atoms on the way to the conduction band, and the curves follow it."}, {"member": "Al_Si in α-quartz SiO₂", "note": "Its own record has further notes. HSE06's is over 2.5."}]}, {"quantity": "the classical barrier to capturing a hole, in eV, where the level is in the gap and the curves give one under 2.5", "methods_and_checks": ["DFT, in supercells of 120 to 224 sites, with the screened hybrid HSE06, r²SCAN with 1/ε∞ of exact exchange (DD-r²SCAN), the middle-range hybrid HISS and plain r²SCAN. Each has its own band edges and its own curves, along the line between the two charges' minima. A small v is a vacancy. These missed their lab check: half of 16 in HSE06 were 0.12 to 2.3 eV where the measured activation energy is under 0.09, so a high one doesn't show that the real capture is slow."], "members": [{"member": "Al_Sn in rutile SnO₂", "note": "Its own record has further notes. HSE06's and DD-r²SCAN's rest on an extended curve.", "DD-r²SCAN": 0.02, "HISS": 0.04}, {"member": "Al_Ti in tetragonal SrTiO₃", "note": "0 is never the stable charge. Its own record has further notes. HSE06's, DD-r²SCAN's and HISS's rest on an extended curve."}, {"member": "Al_Ti in rutile TiO₂", "note": "Its own record has further notes. HSE06's, DD-r²SCAN's and HISS's rest on an extended curve.", "HISS": 0.09}, {"member": "Al_Ti in anatase TiO₂", "note": "Its own record has further notes. HSE06's, DD-r²SCAN's and HISS's rest on an extended curve.", "HSE06": 0.05, "DD-r²SCAN": 0.02, "HISS": 0.02}, {"member": "Al_La in hexagonal La₂O₃", "note": "Its own record has further notes. HSE06's, DD-r²SCAN's, HISS's and r²SCAN's rest on an extended curve.", "HSE06": 0.03, "DD-r²SCAN": 0.01, "HISS": 0.0}, {"member": "Al_Zr in monoclinic ZrO₂", "note": "Its own record has further notes. HSE06's, DD-r²SCAN's and r²SCAN's rest on an extended curve.", "DD-r²SCAN": 0.01, "HISS": 0.01}, {"member": "Al_Hf in Hf₀.₅Zr₀.₅O₂ in hafnia's polar orthorhombic form, with Hf and Zr in alternate (001) planes", "note": "Its own record has further notes. HSE06's and DD-r²SCAN's rest on an extended curve.", "DD-r²SCAN": 0.02}, {"member": "Al_Zr in Hf₀.₅Zr₀.₅O₂ in hafnia's polar orthorhombic form, with Hf and Zr in alternate (001) planes", "note": "Its own record has further notes. HSE06's and DD-r²SCAN's rest on an extended curve.", "HSE06": 0.08, "DD-r²SCAN": 0.02, "HISS": 0.02}, {"member": "Al_Y in bixbyite Y₂O₃", "note": "It lies on site 2 of Y's 2 kinds (6 O at a mean 2.28 Å in the crystal). Its own record has further notes. HSE06's, DD-r²SCAN's, HISS's and r²SCAN's rest on an extended curve.", "HSE06": 0.01, "DD-r²SCAN": 0.03, "HISS": 0.0, "r²SCAN": 0.08}, {"member": "Al_Hf in monoclinic HfO₂", "note": "Its own record has further notes. HSE06's and DD-r²SCAN's rest on an extended curve.", "DD-r²SCAN": 0.01, "HISS": 0.02}, {"member": "Al_Hf in polar orthorhombic HfO₂", "note": "Its own record has further notes. DD-r²SCAN's rests on an extended curve.", "DD-r²SCAN": 0.02, "HISS": 0.03}, {"member": "Al_Si in zircon, ZrSiO₄", "note": "Its own record has further notes. HSE06's, DD-r²SCAN's and HISS's rest on an extended curve.", "DD-r²SCAN": 0.02}, {"member": "Al_Si in orthorhombic Si₂N₂O", "note": "Its own record has further notes. HSE06's and DD-r²SCAN's rest on an extended curve.", "DD-r²SCAN": 0.01}, {"member": "Al_Si in hafnon, HfSiO₄", "note": "Its own record has further notes. HSE06's, DD-r²SCAN's and HISS's rest on an extended curve.", "DD-r²SCAN": 0.02}, {"member": "Al_Si in α-quartz SiO₂", "note": "Its own record has further notes. HSE06's, DD-r²SCAN's and HISS's rest on an extended curve.", "DD-r²SCAN": 0.02, "HISS": 0.08}]}]}